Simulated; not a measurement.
{"material": "amorphous Fe₅₆B₁₆Ta₁₆Si₁₂", "nominal_atomic_percent": {"B": 16.0, "Fe": 56.0, "Si": 12.0, "Ta": 16.0}, "how_its_cells_were_made": "The learned potential PET-OMat-S 1.0 cooled 4 melts of about 100 atoms (starting temperature 3700 to 3900 K) at 100 to 110 K/ps, with its pressure corrected to DFT's, to 45% of their starting temperature, and then to 300 K in a few ps. VASP, in r²SCAN at one k-point, with collinear spin from a ferromagnetic start, then relaxed each glass's atoms and volume at 0 K. So fast a quench leaves more disorder than a real glass has, and the composition may really crystallise or unmix.", "cell": "Number 3 of 3. One cell's values scatter about the glass's.", "atoms_in_the_cell": {"B": 16, "Fe": 56, "Si": 12, "Ta": 16}, "structure": {"method": "A learned potential's quench, relaxed in r²SCAN by VASP.", "cubic_cell_side_angstrom": 10.572, "positions_angstrom": {"B": [[2.83, 4.26, 0.64], [0.2, 10.44, 8.53], [9.66, 10.05, 4.62], [9.29, 2.73, 7.45], [3.01, 0.31, 2.42], [1.58, 3.02, 0.33], [8.08, 3.69, 8.17], [10.46, 2.59, 0.62], [2.61, 8.42, 10.27], [0.03, 3.92, 10.09], [3.16, 0.28, 5.72], [6.82, 2.86, 1.73], [8.35, 6.7, 4.97], [10.47, 6.21, 1.64], [4.52, 1.14, 2.0], [2.97, 3.17, 8.16]], "Fe": [[6.71, 8.19, 4.99], [9.01, 1.33, 4.21], [5.49, 0.65, 9.03], [3.9, 4.5, 4.71], [0.74, 9.0, 5.03], [10.13, 4.6, 8.03], [6.92, 0.28, 5.26], [4.9, 2.74, 7.93], [4.03, 9.07, 8.63], [5.83, 2.97, 5.52], [8.13, 7.85, 9.73], [6.12, 0.81, 0.77], [7.32, 7.36, 2.89], [0.51, 8.37, 9.7], [0.92, 4.55, 1.58], [2.9, 2.49, 5.94], [6.53, 1.22, 3.13], [2.84, 9.33, 3.94], [4.37, 7.3, 10.4], [4.81, 4.2, 1.15], [9.09, 2.55, 9.52], [8.35, 4.55, 6.16], [4.25, 1.03, 4.16], [6.98, 4.92, 1.98], [1.94, 10.36, 9.62], [1.86, 4.55, 9.42], [3.46, 7.89, 1.9], [7.93, 9.9, 3.4], [9.43, 8.06, 3.7], [8.98, 4.07, 0.99], [3.3, 0.83, 7.96], [8.92, 8.61, 5.96], [8.18, 5.42, 9.27], [7.86, 3.24, 3.58], [4.78, 7.18, 6.61], [3.81, 4.81, 7.05], [1.52, 4.42, 4.15], [10.46, 2.76, 2.83], [5.98, 7.23, 8.7], [7.68, 6.84, 6.98], [10.07, 8.12, 1.29], [7.92, 9.2, 1.17], [1.4, 0.4, 6.79], [10.35, 10.08, 2.62], [4.78, 9.48, 5.55], [7.87, 0.31, 9.61], [7.22, 1.92, 7.44], [5.34, 3.26, 3.23], [3.86, 10.12, 0.47], [1.25, 1.14, 1.18], [4.35, 7.35, 4.2], [1.71, 9.35, 1.47], [4.16, 4.78, 9.43], [10.34, 5.98, 10.2], [0.61, 8.74, 7.32], [1.86, 6.62, 0.53]], "Si": [[2.6, 6.34, 5.58], [1.58, 4.36, 6.92], [8.4, 6.47, 1.04], [6.04, 9.18, 10.21], [2.75, 8.78, 6.4], [5.33, 6.56, 2.04], [10.18, 10.35, 0.1], [5.13, 0.95, 6.54], [9.85, 6.95, 8.17], [3.14, 5.43, 2.45], [9.11, 9.25, 8.3], [6.15, 5.65, 10.39]], "Ta": [[6.38, 5.5, 4.59], [2.24, 6.84, 8.28], [0.91, 2.16, 8.58], [6.66, 9.39, 7.46], [3.6, 2.15, 10.29], [1.3, 7.09, 3.28], [10.42, 3.08, 5.52], [6.61, 3.04, 10.01], [9.37, 5.23, 3.45], [5.36, 9.45, 2.67], [10.54, 6.33, 5.79], [9.43, 0.59, 6.71], [8.65, 1.41, 1.47], [1.33, 0.9, 4.2], [2.85, 2.77, 2.57], [6.18, 4.85, 7.62]]}}, "density": {"method": "The volume that VASP's r²SCAN gave after the learned potential's quench.", "known_error": "Against 31 measured amorphous metals it was 3% high on average, and its root-mean-square error in a change was 9%.", "g_per_cm3": 9.18}}